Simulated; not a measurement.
{"formula": "Ba2Pd3As", "space_group": "Pmm2", "property": "electric field gradients and quadrupole couplings", "method": {"name": "r²SCAN", "program": "dft", "known_error": "In our tests on 74 crystals, 83 quadrupole couplings of various elements lay typically 10% from the measured ones, and within 25% four times in five, though small ones can be far off."}, "notes": ["The gradients are for atoms at rest. Vzz is the tensor's principal value of largest size. A coupling is the size of eQVzz/h, for the isotope's tabulated quadrupole moment Q (Stone, IAEA, INDC(NDS)-0833, 2021). A site's number counts its element's sites in the structure's order."], "caution": "Some of these results are doubtful; see the notes after them.", "values": {"sites": {"Ba1": {"Vzz_1e21_V_per_m2": -8.82, "asymmetry": 0.34, "isotope": "137Ba", "quadrupole_coupling_size_MHz": 50.3, "highest_NQR_line_MHz": 25.6}, "Ba2": {"Vzz_1e21_V_per_m2": -9.98, "asymmetry": 0.39, "isotope": "137Ba", "quadrupole_coupling_size_MHz": 57.0, "highest_NQR_line_MHz": 29.2}, "Pd1": {"Vzz_1e21_V_per_m2": null}, "Pd2": {"Vzz_1e21_V_per_m2": null}, "Pd3": {"Vzz_1e21_V_per_m2": null}, "As": {"Vzz_1e21_V_per_m2": -10.9, "asymmetry": 0.46, "Vzz_axis": "along b", "isotope": "75As", "quadrupole_coupling_size_MHz": 81.8, "highest_NQR_line_MHz": 42.3}}}, "structure": {"cell": {"a": 4.347, "b": 4.62, "c": 7.828}, "sites": [["Ba", "1a", 0, 0, 0], ["Ba", "1c", 0.5, 0, 0.4907], ["Pd", "1b", 0, 0.5, 0.3347], ["Pd", "1b", 0, 0.5, 0.672], ["Pd", "1d", 0.5, 0.5, 0.134], ["As", "1d", 0.5, 0.5, 0.8188]], "relaxed_in": "r²SCAN", "starting_structure": "a calculated one from the Alexandria database"}, "ground_state": {"method": "r²SCAN", "program": "dft", "energy_above_hull_meV_per_atom": 96, "magnetic_order": "none"}, "notes_on_the_results": {"notes": ["In 10²¹ V/m², Vzz comes out as +4.08 (asymmetry 0.72) at Pd1, −4.88 (asymmetry 0.92) at Pd2 and +8.84 (asymmetry 0.86) at Pd3. That isn't given as a value, since it's what is left of large parts that cancel, on which our codes have disagreed.", "By Löwdin's projections, As's p orbital along the axis of Vzz holds 1.37 electrons, and the two across it 1.17 each on average. These counts move charge from anions to cations, so they compare only between sites with like neighbours, and to about 0.03 electron. In our tests an imbalance of under 0.2 electron followed the gradient poorly.", "At Ba1 and Ba2, a coarser mesh of k-points may change the gradient by up to a quarter, or by 0.04 × 10²¹ V/m² where it is small.", "Where the asymmetry is near 1, Vzz's sign and axis say little."]}, "run_times": {"this_property": ["r²SCAN single point with electric field gradients (6 atoms, 2,548 k-points): 25 s on 16 vCPUs (AMD EPYC).", "r²SCAN single point with electric field gradients (6 atoms, 1,188 k-points): 66 s on 4 vCPUs (AMD EPYC).", "r²SCAN single point (6 atoms, 576 k-points): 52 s on 4 vCPUs (AMD EPYC).", "Together these used 15 vCPU-minutes."]}}